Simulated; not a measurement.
{"formula": "CdSiAs2", "space_group": "I-42d", "property": "piezoelectric response", "method": {"name": "r²SCAN, from the Berry phases and stresses of strained cells, the Born charges and the vibrations at Γ, at 0 K", "program": "dft", "known_error": "In our tests of r²SCAN on three crystals like wurtzite, d₃₃ was 2 to 20% from the measured one, and a soft crystal's coefficients, or those whose electrons' and atoms' parts largely cancel, can be much further off."}, "notes": ["The coefficients are the independent ones of one domain, in Voigt's notation, with x along a and y in the plane of a and b. e is for a held strain, and d for a free crystal."], "caution": "Some of these results are doubtful; see the notes after them.", "structure": {"cell": {"a": 5.918, "c": 10.934}, "sites": [["Cd", "4a", 0, 0, 0], ["Si", "4b", 0, 0, 0.5], ["As", "8d", 0.2905, 0.25, 0.125]], "relaxed_in": "r²SCAN", "starting_structure": "a calculated one from the Materials Project"}, "values": {"largest_longitudinal_e_C_per_m2": 0.07, "largest_longitudinal_d_pC_per_N": 0.6, "largest_shear_d_pC_per_N": 2.9, "size_of_hydrostatic_d_pC_per_N": 0.0, "largest_longitudinal_g_mV_m_per_N": 5.2, "largest_thickness_coupling_k2_percent": 0.0, "largest_shear_thickness_coupling_k2_percent": 0.3, "largest_clamped_film_e31f_C_per_m2": 0.15, "largest_harvesting_figure_GPa": 0.2, "e_C_per_m2": {"e14": 0.14, "e36": -0.11}, "d_pC_per_N": {"d14": 2.9, "d36": -2.5}, "elastic_constants_GPa": {"C11": 105, "C12": 49.7, "C13": 55.1, "C33": 88.7, "C44": 47.6, "C66": 43.5}}, "ground_state": {"method": "r²SCAN", "program": "dft", "energy_above_hull_meV_per_atom": 0, "magnetic_order": "none"}, "notes_on_the_results": {"notes": ["The longitudinal e is largest in size along (x, y, z) = (0.58, 0.58, 0.58), at +0.07 C/m². Of that, −0.76 comes from the electrons with the atoms held, and +0.83 from the atoms' shifts.", "A plate's most nearly longitudinal thickness vibration has a coupling k² of under 0.1%, however the plate is cut. A shear thickness vibration's k² is up to 0.3%, with the normal along the lattice's [110].", "In a film that its substrate holds in the plane, the transverse coefficient e₃₁,f, which is the charge on its faces for a stretch in the plane, is up to 0.15 C/m² in size, with the film's normal along (x, y, z) = (0.42, 0.42, 0.80). The harvesting figure e₃₁,f²/ε is up to 0.2 GPa, with the normal along (x, y, z) = (0.42, 0.42, 0.80), where the film's relative permittivity is 13.7.", "In size, the largest longitudinal d is 0.6 pC/N, along (x, y, z) = (0.58, 0.58, 0.58). The largest voltage coefficient g of a plate with electrodes on its faces, which is d over the free crystal's permittivity, both along its normal, is 5.2 mV m/N, along (x, y, z) = (0.57, 0.57, 0.58). The largest shear coefficient of any cut is 2.9 pC/N in size, with the field along a, and the shear in the plane normal to the field. The crystal isn't polar, so an equal pressure on all sides gives no polarisation.", "The electrons' and the atoms' parts largely cancel, so e and the figures that follow from it are rough.", "The remaining notes are on the crystal's structure and ground state.", "At its size, the gap in r²SCAN is typically 20 to 40% too narrow, by our tests, and can be under half the real one."]}, "run_times": {"this_property": ["r²SCAN DFPT Γ-point phonons, permittivity and Born charges with their ground state (8 atoms, 147 k-points, 256-point k-mesh for the field's response in a reduced basis): 6.3 min on 16 vCPUs (Intel Xeon).", "r²SCAN DFPT permittivity and Born charges with their ground state (8 atoms, 432 k-points, 1,344-point k-mesh for the field's response in a reduced basis): 22 min on 16 vCPUs (Intel Xeon).", "r²SCAN single point with Berry-phase polarisation, 5 runs (8 atoms, 6×6×6 k-mesh): 38 to 85 s each on 4 vCPUs (AMD EPYC), summing to 5.0 min.", "Together these used 7.8 vCPU-hours."]}}